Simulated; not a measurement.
{"formula": "VRh4Zn2Sn", "space_group": "P4/mmm", "property": "plasma frequency and Fermi velocity", "method": {"name": "r²SCAN", "program": "The DFT code and BoltzTraP2 26.3.1", "known_error": "In our tests on 28 metals, its plasma frequencies missed the measured ones by 13% in the median and were mostly too high, most of all in the magnets Fe and FeSn, at 1.7 and 2.6 times the measured."}, "notes": ["BoltzTraP2 interpolated the bands from 4641 irreducible k-points. The sums over the Fermi surface are at 300 K, without spin–orbit coupling. The plasma frequency is Drude's, unscreened. All electrons are taken to have one mean free path λ, which isn't calculated. Correlations that make electrons heavier are left out.", "These are the figures of the magnetic order that is given, and can change much with that order.", "The remaining notes are on the crystal's structure and ground state.", "r²SCAN can give a metal moments that are too large, or that the real one lacks, and can choose the wrong order."], "structure": {"cell": {"a": 4.312, "c": 6.12}, "sites": [["V", "1a", 0, 0, 0], ["Rh", "4i", 0, 0.5, 0.2431], ["Zn", "1b", 0, 0, 0.5], ["Zn", "1c", 0.5, 0.5, 0], ["Sn", "1d", 0.5, 0.5, 0.5]], "relaxed_in": "r²SCAN", "starting_structure": "a calculated one from the Open Quantum Materials Database"}, "values": {"plasma_frequency_eV": 1.9, "rms_fermi_velocity_1e5_m_per_s": 2.86, "resistivity_times_mean_free_path_1e-16_ohm_m2": 43.7, "lowest_plasma_frequency_eV": 1.85, "highest_plasma_frequency_eV": 1.93, "resistivity_times_mean_free_path_along_best_axis_1e-16_ohm_m2": 39.5, "resistivity_times_mean_free_path_along_worst_axis_1e-16_ohm_m2": 55.8}, "ground_state": {"method": "r²SCAN", "program": "dft", "energy_above_hull_meV_per_atom": 28, "magnetic_order": "antiferromagnetic"}, "notes_on_the_results": {"notes": ["The plasma frequency is 1.93 eV in the ab plane and 1.85 along c, with a root mean square of 1.90. On their own k-mesh, these sums have 0.24 states per eV and atom at the Fermi level.", "The resistivity times λ is 39.5 × 10⁻¹⁶ Ω m² in the ab plane and 55.8 along c, with a harmonic mean of 43.7."]}, "run_times": {"this_property": ["r²SCAN single point with band energies, 22 runs (16 atoms, 400 k-points, spin-polarised): from 26 s (bands at 46 k-points) to 88 s (bands at 422 k-points) on 16 vCPUs (AMD EPYC), summing to 22 min.", "BoltzTraP2, band interpolation and Boltzmann transport, 4 runs (16 atoms, 18 bands): from 7 s (46 irreducible k-points) to 37 s (1,590 irreducible k-points) on 4 vCPUs (AMD EPYC), summing to 61 s.", "BoltzTraP2, band interpolation and Boltzmann transport (16 atoms, 18 bands, 4,641 irreducible k-points): 3.0 min on 32 vCPUs (AMD EPYC).", "Together these used 7.5 vCPU-hours."]}}